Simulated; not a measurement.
{"material": "amorphous Si₈₈Zr₁₂ oxide", "nominal_atomic_percent": {"O": 66.67, "Si": 29.33, "Zr": 4.0}, "how_its_cells_were_made": "The learned potential PET-MAD-S 1.6 cooled 6 melts of about 99 atoms (starting temperature 4000 to 4500 K) at 88 to 99 K/ps, with its pressure corrected to DFT's, to 45% of their starting temperature, and then to 300 K in a few ps. VASP, in r²SCAN+rVV10 without spin, then relaxed each glass's atoms and volume at 0 K. Springs kept the hot anions from pairing. So fast a quench leaves more disorder than a real glass has, and the composition may really crystallise or unmix.", "cell": "Number 5 of 6. One cell's values scatter about the glass's.", "atoms_in_the_cell": {"O": 66, "Si": 29, "Zr": 4}, "structure": {"method": "A learned potential's quench, last relaxed in r²SCAN+rVV10 by our DFT code.", "cubic_cell_side_angstrom": 11.355, "positions_angstrom": {"O": [[2.08, 9.45, 8.91], [8.29, 6.33, 9.81], [10.28, 5.7, 8.15], [10.45, 3.02, 7.24], [0.83, 5.62, 0.89], [3.84, 9.69, 4.87], [5.81, 6.33, 10.73], [0.48, 3.05, 0.81], [3.23, 7.56, 6.95], [1.4, 9.77, 3.75], [10.62, 7.27, 10.47], [7.6, 10.14, 7.38], [9.02, 4.81, 6.06], [9.73, 8.16, 8.23], [9.91, 5.78, 2.37], [10.05, 9.79, 11.19], [4.67, 0.56, 1.38], [2.08, 5.32, 5.14], [4.13, 0.92, 10.17], [7.72, 7.06, 6.37], [7.86, 5.7, 3.92], [5.66, 8.55, 3.23], [11.21, 1.07, 2.31], [11.12, 0.69, 4.9], [8.6, 1.11, 7.98], [9.73, 7.35, 5.01], [4.42, 5.28, 6.39], [10.15, 10.19, 3.21], [6.45, 10.8, 10.26], [10.56, 9.72, 5.96], [4.41, 2.49, 3.18], [1.82, 2.64, 3.03], [7.25, 0.84, 5.81], [7.29, 10.18, 1.89], [1.58, 4.26, 10.08], [8.36, 3.4, 0.0], [0.83, 6.73, 3.3], [5.36, 7.64, 5.6], [8.8, 0.95, 3.69], [7.53, 8.31, 11.24], [6.14, 0.6, 3.54], [11.11, 0.5, 7.59], [8.59, 3.9, 8.72], [8.33, 0.85, 0.43], [3.17, 3.03, 5.39], [1.64, 10.58, 6.2], [5.4, 7.07, 8.25], [2.28, 4.26, 7.55], [1.42, 6.54, 8.65], [3.25, 10.2, 11.34], [10.42, 4.58, 10.6], [10.21, 2.12, 9.69], [10.96, 7.98, 1.62], [7.62, 9.94, 4.45], [2.86, 0.64, 4.31], [6.41, 2.07, 10.39], [7.63, 5.98, 1.13], [3.74, 5.45, 9.39], [6.54, 2.43, 1.66], [8.26, 7.93, 2.79], [1.26, 8.66, 11.23], [3.72, 7.91, 10.25], [3.34, 7.32, 3.91], [2.18, 1.1, 0.83], [1.1, 7.78, 5.48], [5.94, 0.81, 8.12]], "Si": [[10.1, 1.67, 8.12], [3.53, 0.39, 0.25], [2.6, 9.07, 10.41], [0.51, 4.36, 11.26], [4.68, 6.84, 6.82], [3.05, 2.21, 4.0], [5.45, 1.52, 2.42], [9.57, 4.38, 7.51], [1.12, 1.92, 1.75], [2.23, 5.15, 8.91], [7.4, 2.14, 0.32], [0.07, 11.12, 6.19], [1.95, 6.77, 4.52], [9.35, 3.46, 10.11], [4.67, 6.73, 9.68], [5.71, 0.77, 9.74], [11.02, 8.55, 0.02], [7.48, 0.27, 4.34], [8.58, 6.18, 5.31], [2.46, 10.51, 4.73], [10.33, 0.42, 3.48], [7.18, 9.12, 3.05], [7.33, 6.76, 11.06], [4.55, 8.32, 4.38], [11.32, 6.42, 1.95], [3.03, 4.45, 6.14], [9.71, 6.84, 9.2], [8.36, 6.32, 2.5], [7.31, 0.37, 7.36]], "Zr": [[8.03, 10.26, 0.05], [8.74, 8.75, 6.62], [1.51, 8.15, 7.55], [11.07, 8.67, 3.96]]}}, "density": {"method": "The volume that VASP's r²SCAN+rVV10 gave after the learned potential's quench.", "known_error": "It was 4% from the measured density (root mean square) in 45 oxide glasses and dense films.", "g_per_cm3": 2.53}, "thermal_conductivity": {"method": "Calculated by the harmonic theory of Allen and Feldman, in r²SCAN+rVV10 without spin, by our plane-wave PAW DFT code. That relaxed the cell's atoms again at its volume, to 0.003 eV/Å, and found its force constants by perturbation theory, at 500 eV and Γ. They were interpolated to 4×4×4 wavevectors, with the long-ranged forces of the Born charges. A mode's diffusivity sums its couplings to the others by the heat flux, and we gave that sum's delta function a Gaussian's standard deviation of 1.5 meV, which is four spacings of the lower half of the modes. The modes have Bose–Einstein statistics, and the structure is frozen at every temperature. Anharmonicity, the long free paths of sound waves, any electrons' heat and a film's interfaces are left out.", "known_error": "It usually reads low, and it failed its check on films. For about 55 bulk oxide glasses at room temperature, it gave a median 0.8 of the measured value, and 0.65 to 1.1 for eight in ten. About a quarter of those were measured as diffusivities, which we multiplied by our own heat capacities. For 19 oxide and nitride films the median was 0.8 too, but that range was 0.5 to 1.6, and it predicted the changes between one laboratory's films no better than assuming none. In–Zn and In–Ga–Zn oxides read 0.45 to 0.75, and no oxide of Hf or Zr could be checked. Other temperatures are nearly unchecked, and the cold values can be much lower still, as Si₃N₄'s was at 100 K.", "at_300_k_w_per_m_k": 0.823, "along_x_y_and_z_at_300_k_w_per_m_k": [0.857, 0.673, 0.938], "by_temperature_w_per_m_k": {"100 K": 0.416, "150 K": 0.576, "200 K": 0.685, "250 K": 0.764, "300 K": 0.823, "400 K": 0.904, "500 K": 0.956, "600 K": 0.99}}, "dielectric_response": {"method": "Perturbation theory in r²SCAN+rVV10 by our DFT code, on a shifted 2×2×2 mesh, with the ions' part from the harmonic modes at Γ. One soft mode can dominate that part in a cell.", "known_error": "These weren't themselves checked against measurements. In 356 oxide cells both constants were a median 2% above those of a method in VASP, whose static constant erred by about 25% against measured oxides. That one was 1.6 to 1.8 times too high for five of nine films with much La or Zr, and only 0.4 to 0.6 of the four highest measured constants, those of Nb₂O₅, SrTa₂O₆, LaLuO₃ and a bismuth borate.", "electronic_dielectric_constant": 2.33, "static_dielectric_constant": 4.82, "mean_born_charges_e": {"O": -1.68, "Si": 3.25, "Zr": 4.11}}, "run_times": ["r²SCAN+rVV10 relaxation, perturbation theory with a field and Allen–Feldman sums in our DFT code (99 atoms): 464 s on 16 vCPUs (AMD EPYC)."]}